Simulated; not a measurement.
{"formula": "Ti9Ni2Ru18B8", "space_group": "P4/mbm", "property": "Bader charges", "method": {"name": "r²SCAN, with Bader's analysis of the density", "program": "our DFT code", "known_error": "In our tests on over 100 crystals, our DFT code's and VASP's mean charges of an element differed by 0.01 e in the median, and by about 0.3 e at most, in perchlorates, where our DFT code's match a calculation with all the electrons."}, "notes": ["Sites are numbered by element in the order of the structure's list, and are given only where an element's atoms differ by 0.05 e or more.", "A Bader charge is not an oxidation state: in a salt it's usually smaller, and in an alloy it also counts how the atoms share the space.", "Our own script averages the atoms' charges, and gives any maximum of the density on a bond between two like atoms of a non-metal or metalloid to those atoms.", "Electrons between the atoms, as in an electride, count as an atom's unless the density has a maximum there.", "The remaining notes are on the crystal's structure and ground state.", "r²SCAN can give a metal moments that are too large, or that the real one lacks, and can choose the wrong order."], "caution": "The crystal's structure or ground state is in some doubt; see the notes after the results.", "structure": {"cell": {"a": 17.468, "c": 2.98}, "sites": [["Ti", "2a", 0, 0, 0], ["Ti", "4g", 0.1714, 0.6714, 0], ["Ti", "4g", 0.3023, 0.8023, 0], ["Ti", "8i", 0.0354, 0.8121, 0], ["Ni", "4g", 0.0487, 0.5487, 0], ["Ru", "4h", 0.4198, 0.9198, 0.5], ["Ru", "8j", 0.0518, 0.6691, 0.5], ["Ru", "8j", 0.0688, 0.0988, 0.5], ["Ru", "8j", 0.0812, 0.2557, 0.5], ["Ru", "8j", 0.168, 0.7893, 0.5], ["B", "8i", 0.0369, 0.337, 0], ["B", "8i", 0.1207, 0.1704, 0]], "relaxed_in": "r²SCAN", "starting_structure": "a calculated one from the Materials Project"}, "values": {"mean_charges_e": {"Ti": 1.49, "Ni": 0.17, "Ru": -0.66, "B": -0.24}, "charges_of_unlike_sites_e": {"Ti1": 1.42, "Ti2": 1.39, "Ti3": 1.54, "Ti4": 1.54, "Ru1": -0.06, "Ru2": -0.63, "Ru3": -0.9, "Ru4": -0.52, "Ru5": -0.89, "B1": -0.21, "B2": -0.27}, "mean_basin_volumes_Å3": {"Ti": 9.2, "Ni": 10.9, "Ru": 16.2, "B": 7.3}}, "ground_state": {"method": "r²SCAN", "program": "our DFT code", "energy_above_hull_meV_per_atom": 37, "magnetic_order": "ferromagnetic", "kind_of_order_is_decided_in_this_method": false}, "notes_on_the_results": {"notes": ["The remaining notes are on the crystal's structure and ground state.", "The magnetic order is undecided, since the lowest states are too close to rank with confidence."]}, "run_times": {"this_property": ["Our DFT code, r²SCAN single point with Bader charges (74 atoms, 96 k-points, spin-polarised): 8.3 min on 16 vCPUs (AMD EPYC)."]}}